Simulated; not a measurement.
{"material": "amorphous Ti₀.₈Al₀.₂O₁.₃₈N₀.₃₅ on GaN", "family": "amorphous insulators on GaN and silicon carbide", "design": {"channel": "GaN", "host": "Ti", "guest": "Al", "share": 0.2, "nitrogen": 0.2}, "what": "one cell of amorphous Ti₀.₈Al₀.₂O₁.₃₈N₀.₃₅", "formula": "Al8Ti32N14O55", "method": "Quenched from the melt with the learned potential PET-MAD, which also gave the vibrations, and relaxed with its cell in r²SCAN (our DFT code). The gap with vibrations is from one snapshot, so its difference from the gap at rest is noisy. A gap is at Γ. It passes over one filled level for every 20 anions, and up to as many empty ones that are spread over fewer than ten atoms. The optical permittivity is from r²SCAN in VASP.", "check_against_measurements": {"summary": "Barriers for holes were compared with 18 photoemission values from three groups, mostly of simple oxides on GaN. A change of insulator within one group's values was 0.63 eV off, against 1.03 eV for predicting no change, but among the metal oxides alone it was hardly better than predicting no change. Barriers for electrons failed the same check (1.6 eV off, no better than no change), and oxynitrides, the interface's own dipole and the other properties are unchecked.", "properties": {"barrier for holes": {"bar": "missed, with an error in a change of 0.63 eV, where 0.5 was allowed and predicting no change gives 1.03", "least_change_taken_as_resolved": "0.65 eV"}}, "failed": {"barrier for electrons": "an error in a change of 1.63 eV, against a bar of 0.50 and 1.60 for predicting no change"}}, "known_limit": "Against 12 measured cases on GaN and SiC, ten of this method's conduction edges were within about 0.8 eV, as often high as low. MgO's was about 3 eV too low, and that of an oxide of Al and Ti 1.5 eV too high. So a change in the barrier for electrons between insulators was no better than predicting none.", "caveats": ["By our own rule, a cell is partly crystallised if its cations' strongest Bragg peak is over half a perfect crystal's. Glassy ones have 0.15 to 0.4 of it, and some lie between.", "The hybrid's gaps of these glasses can miss those of real films by about 2 eV either way. Silica's is 9.9 eV against a measured 8.9 (Afanas'ev and Stesmans, 2000), and MgO's barriers on GaN are 2.3 eV for holes and 0.1 for electrons, against a measured 1.2 and 2.8 (Supardan and colleagues, 2019)."], "quench_ps": 13.8, "partly_crystallised": false, "gap_ev": {"r2scan": 2.441, "hse06": 3.418, "dielectric_dependent_pbe0": 3.716, "dielectric_dependent_pbe0_with_vibrations": 3.676}, "cations": {"Al": {"anions_around": 5.0, "median_bond_angstrom": 1.833}, "Ti": {"anions_around": 5.469, "median_bond_angstrom": 1.949}}, "largest_force_left_ev_angstrom": 0.032, "structure_from_learned_potential": {"lattice_angstrom": [[10.945, 0.0, 0.0], [0.0, 10.945, 0.0], [0.0, 0.0, 10.945]], "sites_fractional": [["Al", 0.2937, 0.0455, 0.7429], ["O", 0.952, 0.2099, 0.1365], ["O", 0.7444, 0.6601, 0.0041], ["Ti", 0.5155, 0.9391, 0.5099], ["Ti", 0.4622, 0.3616, 0.9314], ["O", 0.1455, 0.7056, 0.6093], ["N", 0.2323, 0.9025, 0.6797], ["Ti", 0.633, 0.1781, 0.1359], ["Ti", 0.9296, 0.4015, 0.7745], ["O", 0.137, 0.3963, 0.2487], ["O", 0.3255, 0.9417, 0.948], ["O", 0.6965, 0.0627, 0.7509], ["N", 0.7488, 0.0613, 0.2323], ["Ti", 0.6469, 0.4515, 0.7423], ["N", 0.305, 0.0282, 0.1603], ["Ti", 0.0778, 0.6506, 0.9046], ["O", 0.6105, 0.9298, 0.3758], ["Ti", 0.3856, 0.3778, 0.6668], ["O", 0.396, 0.3722, 0.2522], ["O", 0.244, 0.8019, 0.3385], ["N", 0.5434, 0.3047, 0.7619], ["O", 0.0268, 0.3094, 0.9076], ["N", 0.6898, 0.6462, 0.7408], ["Ti", 0.0611, 0.8366, 0.6737], ["Ti", 0.0164, 0.1401, 0.7826], ["O", 0.7353, 0.7404, 0.2477], ["Ti", 0.777, 0.9334, 0.6491], ["O", 0.9783, 0.8514, 0.2206], ["N", 0.8053, 0.9035, 0.0709], ["O", 0.4772, 0.2324, 0.0503], ["N", 0.4033, 0.7673, 0.5236], ["Ti", 0.8156, 0.3587, 0.2835], ["Ti", 0.9296, 0.0074, 0.1712], ["Ti", 0.5471, 0.6942, 0.6159], ["Ti", 0.3589, 0.8731, 0.1066], ["Al", 0.4482, 0.8656, 0.8643], ["Al", 0.4629, 0.5089, 0.1969], ["O", 0.0622, 0.6336, 0.2677], ["O", 0.0132, 0.0715, 0.3164], ["O", 0.0779, 0.9027, 0.4859], ["O", 0.8235, 0.041, 0.5017], ["Al", 0.6723, 0.6094, 0.3327], ["O", 0.8998, 0.1111, 0.8957], ["O", 0.4382, 0.7396, 0.9916], ["Ti", 0.0665, 0.2362, 0.2669], ["Al", 0.3115, 0.6296, 0.0288], ["O", 0.2439, 0.2133, 0.332], ["O", 0.5127, 0.147, 0.2653], ["O", 0.825, 0.8826, 0.8045], ["Al", 0.2733, 0.3885, 0.3569], ["Ti", 0.2094, 0.0636, 0.0216], ["O", 0.0122, 0.5425, 0.7929], ["Ti", 0.3722, 0.1936, 0.1978], ["O", 0.0472, 0.7973, 0.833], ["N", 0.7255, 0.3163, 0.1203], ["Ti", 0.0079, 0.0492, 0.4919], ["O", 0.9742, 0.2692, 0.6855], ["O", 0.9842, 0.6709, 0.0433], ["O", 0.9571, 0.3031, 0.3637], ["O", 0.8022, 0.3788, 0.8913], ["Ti", 0.2546, 0.8754, 0.5069], ["Ti", 0.3563, 0.6637, 0.369], ["O", 0.1773, 0.1072, 0.841], ["O", 0.2661, 0.5423, 0.4082], ["N", 0.4624, 0.7259, 0.7626], ["O", 0.694, 0.6523, 0.4959], ["O", 0.7884, 0.4993, 0.3497], ["Ti", 0.602, 0.6778, 0.8867], ["Ti", 0.804, 0.6384, 0.6156], ["N", 0.1623, 0.5185, 0.0209], ["O", 0.0606, 0.0137, 0.0621], ["O", 0.4515, 0.0033, 0.7681], ["O", 0.8902, 0.4655, 0.1278], ["O", 0.3044, 0.5246, 0.6676], ["Ti", 0.6679, 0.9042, 0.2166], ["O", 0.2217, 0.2331, 0.0695], ["Ti", 0.7409, 0.9716, 0.9075], ["Al", 0.124, 0.776, 0.2324], ["O", 0.3498, 0.1751, 0.6585], ["Ti", 0.6936, 0.1042, 0.406], ["N", 0.6301, 0.8563, 0.6116], ["Ti", 0.7226, 0.4893, 0.0415], ["O", 0.3614, 0.6385, 0.1938], ["O", 0.5125, 0.5882, 0.353], ["N", 0.5711, 0.1021, 0.5386], ["O", 0.3449, 0.0135, 0.4724], ["Ti", 0.5474, 0.1348, 0.7026], ["O", 0.5258, 0.9073, 0.145], ["O", 0.7072, 0.1309, 0.9906], ["Ti", 0.1866, 0.36, 0.9559], ["O", 0.404, 0.4831, 0.0378], ["O", 0.9822, 0.012, 0.676], ["O", 0.5295, 0.4979, 0.6314], ["N", 0.5943, 0.4986, 0.9095], ["Ti", 0.8527, 0.7508, 0.1163], ["O", 0.2482, 0.6665, 0.8674], ["N", 0.3158, 0.3579, 0.8414], ["Al", 0.2879, 0.1718, 0.4999], ["O", 0.1299, 0.1462, 0.5323], ["O", 0.623, 0.5286, 0.1689], ["Ti", 0.8523, 0.2469, 0.9996], ["O", 0.7108, 0.2639, 0.3763], ["O", 0.328, 0.333, 0.5058], ["O", 0.2134, 0.7761, 0.0947], ["Ti", 0.0503, 0.5197, 0.1572], ["O", 0.8901, 0.7839, 0.6086], ["O", 0.6079, 0.8688, 0.9066], ["Ti", 0.2907, 0.6837, 0.7033], ["O", 0.8105, 0.4622, 0.6598]]}, "structure_after_r2scan": {"lattice_angstrom": [[10.872, -0.132, -0.349], [-0.132, 10.941, 0.063], [-0.349, 0.063, 10.992]], "sites_fractional": [["Al", 0.2991, 0.0426, 0.7596], ["O", 0.9554, 0.2066, 0.1265], ["O", 0.736, 0.658, 0.0194], ["Ti", 0.5086, 0.938, 0.5039], ["Ti", 0.4692, 0.358, 0.935], ["O", 0.1483, 0.7112, 0.6032], ["N", 0.2349, 0.9066, 0.6804], ["Ti", 0.6259, 0.1653, 0.1321], ["Ti", 0.9291, 0.4014, 0.7765], ["O", 0.138, 0.3961, 0.2457], ["O", 0.3298, 0.9592, 0.9326], ["O", 0.7013, 0.0586, 0.7493], ["N", 0.7473, 0.0584, 0.2381], ["Ti", 0.6443, 0.4422, 0.7478], ["N", 0.3076, 0.033, 0.1535], ["Ti", 0.0662, 0.6557, 0.9014], ["O", 0.5911, 0.9244, 0.368], ["Ti", 0.3852, 0.37, 0.6694], ["O", 0.3972, 0.3709, 0.2566], ["O", 0.2494, 0.8007, 0.3383], ["N", 0.5472, 0.2943, 0.7707], ["O", 0.0564, 0.3313, 0.8828], ["N", 0.6978, 0.644, 0.7508], ["Ti", 0.0667, 0.8417, 0.6746], ["Ti", 0.0124, 0.1464, 0.7761], ["O", 0.74, 0.7423, 0.257], ["Ti", 0.7825, 0.9332, 0.6484], ["O", 0.9897, 0.852, 0.2169], ["N", 0.806, 0.9034, 0.0758], ["O", 0.4706, 0.2261, 0.0538], ["N", 0.4037, 0.7631, 0.5261], ["Ti", 0.8087, 0.3695, 0.2919], ["Ti", 0.9367, 0.0065, 0.1654], ["Ti", 0.5525, 0.6969, 0.6134], ["Ti", 0.3652, 0.8885, 0.0886], ["Al", 0.4496, 0.8576, 0.8587], ["Al", 0.4629, 0.5072, 0.1989], ["O", 0.0705, 0.6368, 0.2613], ["O", 0.0106, 0.0733, 0.3146], ["O", 0.0719, 0.9038, 0.486], ["O", 0.8172, 0.0383, 0.4998], ["Al", 0.6817, 0.616, 0.3495], ["O", 0.9035, 0.1259, 0.8915], ["O", 0.4304, 0.7501, 0.9916], ["Ti", 0.0618, 0.2384, 0.2657], ["Al", 0.308, 0.6366, 0.0282], ["O", 0.2425, 0.209, 0.3303], ["O", 0.5208, 0.1502, 0.2724], ["O", 0.8324, 0.8843, 0.8092], ["Al", 0.2774, 0.3846, 0.3574], ["Ti", 0.2042, 0.0765, 0.015], ["O", 0.9779, 0.5672, 0.776], ["Ti", 0.3729, 0.1948, 0.2035], ["O", 0.0588, 0.8061, 0.8353], ["N", 0.7201, 0.3056, 0.1213], ["Ti", 0.0013, 0.0489, 0.4885], ["O", 0.9556, 0.2708, 0.6795], ["O", 0.9744, 0.673, 0.0368], ["O", 0.9544, 0.3055, 0.3564], ["O", 0.8122, 0.3782, 0.8974], ["Ti", 0.2487, 0.8646, 0.5115], ["Ti", 0.3612, 0.6641, 0.3659], ["O", 0.1761, 0.1114, 0.8368], ["O", 0.2756, 0.5386, 0.4059], ["N", 0.4633, 0.7126, 0.7642], ["O", 0.6979, 0.6471, 0.5132], ["O", 0.7988, 0.5081, 0.3651], ["Ti", 0.6058, 0.6732, 0.8815], ["Ti", 0.8146, 0.6309, 0.6385], ["N", 0.1564, 0.5306, 0.0221], ["O", 0.0606, 0.0144, 0.0578], ["O", 0.4603, 0.9944, 0.7634], ["O", 0.8832, 0.4689, 0.1409], ["O", 0.2925, 0.5096, 0.6625], ["Ti", 0.6679, 0.9058, 0.22], ["O", 0.2227, 0.2398, 0.0676], ["Ti", 0.7434, 0.9664, 0.9041], ["Al", 0.1343, 0.7789, 0.2216], ["O", 0.3518, 0.1692, 0.6647], ["Ti", 0.6812, 0.1106, 0.4023], ["N", 0.6295, 0.8549, 0.6094], ["Ti", 0.7187, 0.4892, 0.0516], ["O", 0.3614, 0.6341, 0.1911], ["O", 0.52, 0.5958, 0.3533], ["N", 0.5676, 0.1003, 0.5359], ["O", 0.3361, 0.008, 0.4753], ["Ti", 0.5493, 0.1293, 0.7014], ["O", 0.5351, 0.9373, 0.1233], ["O", 0.702, 0.1227, 0.9878], ["Ti", 0.2066, 0.3774, 0.9588], ["O", 0.3945, 0.4766, 0.0361], ["O", 0.9825, 0.012, 0.6737], ["O", 0.5225, 0.4907, 0.6386], ["N", 0.5952, 0.4919, 0.9123], ["Ti", 0.8546, 0.7518, 0.1256], ["O", 0.2416, 0.6552, 0.8603], ["N", 0.3233, 0.3552, 0.8401], ["Al", 0.2836, 0.1641, 0.5035], ["O", 0.124, 0.1519, 0.5306], ["O", 0.6244, 0.5134, 0.1789], ["Ti", 0.834, 0.2403, 0.0011], ["O", 0.7126, 0.2692, 0.3858], ["O", 0.3314, 0.3245, 0.506], ["O", 0.2189, 0.7844, 0.0878], ["Ti", 0.0489, 0.5224, 0.1548], ["O", 0.8885, 0.7859, 0.6168], ["O", 0.6136, 0.8578, 0.9012], ["Ti", 0.2899, 0.6655, 0.702], ["O", 0.7942, 0.4501, 0.6632]]}, "run_times": ["r²SCAN and HSE06 on the channel's crystal in our DFT code (4 atoms): 11 s on 16 vCPUs (Intel Xeon).", "melt, quench and vibrations of the glass with PET-MAD, 6 runs (109 atoms): 1,982 to 2,164 s each on 4 vCPUs (AMD EPYC).", "r²SCAN relaxation of the glass in our DFT code, 6 runs (109 atoms): 242 to 637 s each on 16 vCPUs (AMD EPYC).", "levels of the glass in our DFT code, once with HSE06 and twice with dielectric-dependent PBE0, 6 runs (109 atoms): 271 to 1,607 s each on 16 vCPUs (AMD EPYC, Intel Xeon).", "melt and quench of the insulator on the channel with PET-MAD, 10 runs (299 atoms): 1,176 to 2,366 s each on 16 vCPUs (AMD EPYC).", "r²SCAN relaxation of the stack in our DFT code, 10 runs (389 atoms): 447 to 1,039 s each on 16 vCPUs (AMD EPYC, Intel Xeon)."]}